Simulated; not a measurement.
{"film": "Ru", "face": "Ru(0001)", "precursor": "Ru(Me-amd)2(CO)2", "co_reactants": ["O3", "H2"], "abbreviations": {"HMe-amd": "N,N'-dimethylacetamidine, C4H10N2", "Me-amd": "N,N'-dimethylacetamidinate, C4H9N2"}, "about": "A calculated cycle of thermal atomic layer deposition (ALD), in growth on one face of the film itself, so it says nothing of nucleation on another material. Its values are calculated, and use a measurement only where they say so. The precursor and the process may never have been tried, and volatility wasn't calculated. * marks an adsorbed species, (g) a gas and (s) a solid. Formulas show which atoms are joined, and no multiple bonds.", "caveat": "In rev-vdW-DF2's tests of this slab with Cl, CO and an adatom, a finer k-mesh than the energies' moved an energy of adsorption by up to 0.01 eV (0.5%), a wider cell (where the site was the same) by 0.01 eV (0.6%), and more held layers by 0.07 eV (3.3%), where the percentages are of those energies' mean size.", "series": ["Thermal ALD on Ru(0001) with O3 and then H2, in which the metal's precursor changes", "Thermal ALD on Ru(0001) from Ru(Me-amd)2(CO)2, in which the co-reactant changes", "Thermal ALD from Ru(Me-amd)2(CO)2 and O3 and then H2, in which the film or its face changes"], "conditions": "Ru(Me-amd)2(CO)2 at 10 Pa for 2 s, then O3 at 100 Pa for 10 s, then H2 at 100 Pa for 10 s, each followed by 5 s in vacuum.", "method": {"slab": "The slab was cut from the crystal at rev-vdW-DF2's lattice (a = 2.711, c = 4.276 Å), and is 6.4 Å thick, with its lowest 50% of atoms held.", "dft": "Plane-wave PAW DFT in our DFT code. Each adsorbed fragment and each step was calculated alone on a slab about 11 to 14 Å wide. Learned potentials proposed poses and paths, and rev-vdW-DF2 gave the structures and the adsorbates' harmonic vibrations. r²SCAN+rVV10, optB88-vdW and RPBE are single points on those. optB88-vdW is close kin to rev-vdW-DF2, so their agreement shows little. RPBE has no dispersion, and can leave a molecule unbound on those structures, which acts as a false barrier to its landing, so its kinetics means little for bulky precursors.", "network": "The steps were listed by rule: the loss of each ligand, the scissions of small fragments, chosen transfers of H and of ligands, and the ways to volatile products. A step outside that list may be faster. A metal complex or silane that any of our cycles doses is taken only in the pose in which it lands, even where a step makes it on the face. Some have a form that is lower by 0.2 to about 2 eV, so such a step can be far too slow. A larger ligand breaks down only by the one or two routes that a rough search with the learned potential PET-MAD found easiest, and takes H in one order. That choice matters: for one Ru precursor, adding other cycles' carbon fragments cut the growth 7 to 600 times, and the precursor's own deposition thousands of times.", "rates": "Harmonic transition-state theory, on the adsorbates' own modes less a saddle's lowest, with those under 50 cm⁻¹ raised to that, and ideal gases with their full entropy. There's no tunnelling, and equivalent paths count once. Diffusion and a molecule's landing in its adsorbed state are assumed to have no barrier. An atom joins or leaves a solid, with no barrier, as a bare adatom. On a flat face a lone one usually lies well above the solid, so the last ligand may leave more easily at a real step or island. A metal atom can also do so with one of the face's O, as at a kink, and in a further run with one halogen. Either can give etching, which may or may not be real. Where DFT's layers of a compound film's own elements, or of Al or Zn, gather into islands, atoms also pass straight between those and the solids, which can speed etching as well as growth, though a step's values are a lone adatom's. Other atoms first have to leave theirs.", "simulation": "Our own mean-field rate equations, with 15 sites a nm² and nothing fitted to measurements, ran from the clean face for up to 100 cycles. Residues can go on building up for thousands, so even a growth that isn't marked as still changing may later fall, or stop. By-products never return, one with a metal, Si or B but no C or H leaves no faster than its vapour pressure in that functional allows (where it isn't also a reactant, and the calculated solids and 100 Pa of O2 can make it up; RPBE's is often many powers of ten above the others', and can give false etching), and the face keeps its structure. In a cycle, residues stay on top and block the face, and a solid that their chemical potentials favour is only noted. The precursor was also run by itself, on the steps that all its cycles on this face share, and once more with its metal's carbides, nitrides, oxides and phosphides free to grow and one atomic layer of the film within reach. Any carbon of its own can also become graphite, with no barrier, in a third such run, and in no other. In those three its own O, and its N except on a nitride, are crowded as its other fragments are. No other solid has a surface of its own, so the model can miss the growth of an oxide that ends a real window. The cycles ended sooner only where they repeated exactly, or were very slow to integrate. Any others are marked as still changing if their deposit varied by over 5% plus 0.005 atoms a nm² in the last 30, unless they swing. A swing's mean can depend on the time steps. Bare foreign adatoms that are under 1e-20 a site name no solid, unless the face also holds islands of them, or bare carbon chains.", "crowding": "A fragment's binding weakens as in DFT's layers of it, or of one with the same two or more atoms other than H, and steeply beyond the densest, which a small cell can make too sharp for a large ligand. Any other, and NH3, is raised by the layer's spreading pressure times its van der Waals footprint, and if it's volatile by at most its binding. Any attraction in DFT's layers is left out, unless single atoms gather into islands. A gas with a calculated vapour pressure counts as volatile above 1e-4 Pa, a sharp switch that can itself start or stop the growth. Only this cycle's own layers lend their curves, so another cycle on this face may crowd the same fragment differently. A molecule that may lie on top of the layer takes almost no room, so one that evaporates slowly can pile up past a layer. A metal complex's saddle is raised as its reactants are, and any other by the mean of its two sides. There are no hydrogen bonds between unlike species, so NH3 and H2O are hindered too much. In 5678 of our rev-vdW-DF2 calculations of a fragment or a saddle in a layer of another, made after this rule was chosen, the mean rise was 0.52 eV, and 0.80 eV by this rule, whose mean error was 0.50 eV (77% of the rises' mean size). 40% of those layers were of O, CO, Cl or F, and 75% on pure metals. A full layer can jam, since a step's products need their whole size in it, which can give a false lack of growth. Growth can be very sensitive to those sizes: making one residue 7% smaller cut one cycle's a hundredfold, and giving fragments that differ only in H their own sizes, in place of one, moved some onsets by over 200 K, in several functionals alike. The model also assumes that H crowds only H, that bare metal atoms crowd only each other, that a co-reactant's own O, N, halogen, Si, B, Al or Zn species crowd only each other (but for O beside a halide or oxide precursor), and that all the rest crowd each other. In DFT's layers those groups do crowd each other. The assumption stands in for a real layer's defects and for reactions on top of it, so the groups' amounts can add up to more than a real face holds. One further run has a single group. Where a layer was calculated in two cells, and its lone fragment binds more strongly in the wider one than in the narrower, that gain counts as part of the crowding here, also for the fragments that take its curve, and so isn't in the printed steps."}, "checks_against_measurements": ["This model missed our pass mark against published processes (70% of each outcome right, and temperatures within 50 K, better than guessing their median and 75% in order). So did an earlier version, whose cases guided its changes. It ran at its own doses, on flat faces, and is fitted to no case, but wasn't built blind to any. Growth counted, self-limited or not, at any temperature that the paper tried, unless one foreign solid stayed favoured. The figures are rev-vdW-DF2's. Its new cases are too few for a pass. Of 6 processes that grew the metal, it grew it in 3, but all of those are just old cases with one more dose. In 6 that grew an oxide or a nitride, it grew no metal, but nothing else either. For 7 precursors, its temperatures of decomposition were a mean 219 K from the published ones (42% of the absolute temperature; +162 K with its sign), or 120 K (23%; +40 K) if their carbon can become graphite, against 85 K for guessing their median. Many of the published ones are only upper bounds, and one is disputed. On the old cases, which are no test of the changes, it grew the metal in 19 of the 24 that did (RPBE in 4, and rev-vdW-DF2 in 2 if every adsorbate crowds every other), and wrongly in 3 of the 11 that didn't. It was off by 78 K (16%; +58 K) in 18 lowest reported temperatures of growth, against 47 K for guessing, and by 267 K (50%; +255 K) in 8 of decomposition, or 126 K (24%; +37 K) with graphite, against 86 K. Temperatures outside 50 to 650 °C count as those ends, and without graphite 9 of the 15 precursors didn't decompose below 650 °C. Most of the processes that grew the metal burn the ligands of Ru, Rh or Ir, and none confirms the model's growth from a chloride, or of a silicide or an aluminide.", "Against the tabulated enthalpies of 26 whole reactions of 12 precursors (halides, carbonyls and RuO₄), for each molecule of precursor, the mean absolute error was 1.57 eV (47% of the mean size) in rev-vdW-DF2, 1.59 (47%) in r²SCAN+rVV10, 1.94 (57%) in optB88-vdW and 1.76 (52%) in RPBE. Every one was too far uphill in every method, so the methods' spread doesn't show this error. VASP repeated three of them in all but RPBE, and was a further 0.05 to 0.36 eV uphill (2% to 13% of the error). In rev-vdW-DF2, 93 differences between them of over 0.3 eV (5.1 on average) were 15% off, and 95% had the right sign. So rev-vdW-DF2 missed our pass mark (0.5 eV and 15%). For 3 that burn two precursors' ligands, the mean absolute error was 5.53 eV (8.9% of the mean size) in rev-vdW-DF2, 4.46 (7.1%) in r²SCAN+rVV10, 5.67 (9.1%) in optB88-vdW and 4.88 (7.8%) in RPBE. So rev-vdW-DF2 missed our pass mark (the same).", "Against 15 barriers of small molecules on Ru, Rh, Ir and NiAl, derived from measurements (three are those of functionals that match molecular beams, one of them RPBE), the mean absolute error was 0.41 eV (46% of the mean size) in rev-vdW-DF2, 0.50 (55%) in r²SCAN+rVV10, 0.35 (39%) in optB88-vdW and 0.16 (18%) in RPBE. On average rev-vdW-DF2 put the 7 from the gas 0.56 eV (77%) too low, the 5 splittings on the surface 0.29 eV (31%) too low and the 3 recombinations 0.28 eV (22%) too high. In rev-vdW-DF2, 29 differences between them of over 0.2 eV (0.87 on average) were 58% off, and 86% had the right sign. So rev-vdW-DF2 missed our pass mark (0.2 eV and 25%, with differences under 50% off and 85% right in sign). RPBE met it. Trends between faces are barely tested. No measured case had a halogen, a precursor or a large ligand, or was on Mo or a silicide.", "Against 9 binding energies of H, O and small molecules on Ru, Rh and Ir, derived from measurements, the mean absolute error was 0.33 eV (29% of the mean size) in rev-vdW-DF2, 0.49 (43%) in r²SCAN+rVV10, 0.33 (29%) in optB88-vdW and 0.29 (25%) in RPBE. In rev-vdW-DF2, all of them were too strong. RPBE's error is mostly that of NH₃ and two alkanes, which it binds too weakly or not at all. In rev-vdW-DF2, 7 differences between them of over 0.2 eV (0.61 on average) were 25% off, and 100% had the right sign. So rev-vdW-DF2 missed our pass mark (0.2 eV and 25%, with differences under 50% off and 85% right in sign). Trends between faces are barely tested. No measured case had a halogen, a precursor or a large ligand, or was on Mo or a compound."], "this_network": {"fragments": 99, "steps": {"with a saddle": 184, "with no saddle on their lowest proposed path": 4, "with an estimated top": 1, "dropped, since a fragment of theirs falls apart by itself": 1}, "layers": 17}, "how_steps_are_given": "Each functional's list is the reaction energy and the barrier (electronic, in eV), and log10 of the rate constant per second at 200, 300 and 400 °C. All are for the bare face, and count from reactants that lie apart, so crowding changes them. A rate is the constant times each reactant's coverage, and a landing's is for one site at its dose's pressure. The bonds and the prefactor are rev-vdW-DF2's, and the prefactor goes with the electronic barrier at 300 °C. The lists of fastest steps rank only scissions, chosen transfers and desorption, and not additions or most other reverse steps, which may be faster.", "cycle": {"simulation": "rev-vdW-DF2's at 300 °C", "outcome": "self-limited growth", "its last cycle's balance for each Ru atom, to two figures, without traces but with side reactions, which an endless supply of gas can make huge": "Ru(Me-amd)2(CO)2(g) + 5e+06 O3(g) → Ru(s) + 4 CO2(g) + 4 HCN(g) + 2 CO(g) + 3.2 H2(g) + 7.5e+06 O2(g) + 3.8 H2O(g)", "route": "One closed route along that cycle's net flows, for one unit of Ru. Others run beside it, so its net reaction needn't be the balance. On balance this route takes up no H2.", "net": {"reaction": "Ru(Me-amd)2(CO)2(g) + 8 O3(g) → Ru(s) + 4 CO2(g) + 4 HCN(g) + 2 CO(g) + 7 H2(g) + 8 O2(g)", "electronic energy, and free energy at 200, 300 and 400 °C with each gas at 1 bar, in eV": {"rev-vdW-DF2": [-16.77, -28.93, -31.11, -33.28], "r²SCAN+rVV10": [-19.45, -31.61, -33.79, -35.96], "optB88-vdW": [-17.53, -29.69, -31.87, -34.04], "RPBE": [-19.66, -31.82, -34.0, -36.17]}, "agreement": "The functionals agree on the sign at 300 °C, where they differ by up to 2.89 eV, or 9% of its mean size.", "by_other_methods": {"about": "Enthalpy at 298 K, partly from measurement. The gases and the solid's free atoms are in each method, in Gaussians, with rev-vdW-DF2's vibrations. The atoms condense by their elements' measured enthalpies of sublimation (CRC Handbook, 2000), and a compound forms from its elements in rev-vdW-DF2. It has no spin–orbit coupling, whose lowering of a heavy atom would put deposition further downhill. No rate or simulation uses it. Against the tabulated enthalpies of 12 reductions of gaseous halides and oxides by H₂, the mean absolute error was 0.46 eV (20% of the mean size) in ωB97M-V, 0.55 (23%) in ωB97M(2) and 0.35 (15%) in CCSD(T). So ωB97M-V missed our pass mark (0.5 eV and 15%). On the 26 reactions by which the slabs' methods were checked, the mean absolute error was 0.72 eV (21% of the mean size) in ωB97M-V, 0.85 (25%) in ωB97M(2) and 0.32 (9.4%) in CCSD(T). On the 3 that burn ligands, the mean absolute error was 1.68 eV (2.7% of the mean size) in ωB97M-V, 1.68 (2.7%) in ωB97M(2) and 0.32 (2.1%) in CCSD(T) (on the 1 that gave a value). No scored case had Rh or Ir.", "enthalpy_at_25_°C_eV": {"CCSD(T)": -22.8, "ωB97M-V": -25.02, "ωB97M(2)": -24.4}}}, "doses": [{"dose": "Ru(Me-amd)2(CO)2", "sum": "Ru(Me-amd)2(CO)2(g) → Ru(s) + 4 HCN(g) + 2 CO(g) + 7 H2(g) + 2 C2*", "steps": [{"step": "Ru(Me-amd)2(CO)2(g) → Ru(Me-amd)2(CO)2*", "rev-vdW-DF2": [-4.72, 0.0, 3.6, 3.6, 3.6], "r²SCAN+rVV10": [-5.53, 0.0, 3.6, 3.6, 3.6], "optB88-vdW": [-4.61, 0.0, 3.6, 3.6, 3.6], "RPBE": [-0.78, 0.0, 0.0, -1.4, -2.3]}, {"step": "Ru(Me-amd)2(CO)2* → Ru(Me-amd)(CO)2* + Me-amd*", "note": "Its top is the highest of several saddles.", "rev-vdW-DF2": [-0.67, 0.33, 10.3, 10.9, 11.4], "r²SCAN+rVV10": [-0.61, 0.4, 9.6, 10.3, 10.9], "optB88-vdW": [-0.58, 0.22, 11.4, 11.9, 12.2], "RPBE": [-0.78, 0.0, 13.0, 13.1, 13.1], "bonds_at_the_saddle": "Ru–N 2.71 Å", "log10_prefactor": 13.8}, {"step": "Ru(Me-amd)(CO)2* → Ru(Me-amd)(CO)* + CO*", "rev-vdW-DF2": [0.04, 0.51, 7.8, 8.8, 9.5], "r²SCAN+rVV10": [0.01, 0.49, 8.0, 9.0, 9.6], "optB88-vdW": [-0.08, 0.45, 8.4, 9.3, 9.9], "RPBE": [-0.53, 0.31, 9.9, 10.5, 10.9], "bonds_at_the_saddle": "Ru–O 2.88 Å", "log10_prefactor": 13.2}, {"step": "Ru(Me-amd)(CO)* → Ru(CO)* + Me-amd*", "rev-vdW-DF2": [0.25, 0.49, 8.0, 8.9, 9.6], "r²SCAN+rVV10": [0.22, 0.5, 7.9, 8.8, 9.4], "optB88-vdW": [0.31, 0.5, 8.0, 8.9, 9.5], "RPBE": [0.23, 0.44, 8.6, 9.4, 9.9], "bonds_at_the_saddle": "Ru–N 3.60 Å", "log10_prefactor": 13.2}, {"step": "Me-amd* → CH3NC(CH3)NCH2* + H*", "times": "2", "rev-vdW-DF2": [-0.42, 0.44, 10.0, 10.6, 11.1], "r²SCAN+rVV10": [-0.42, 0.48, 9.7, 10.3, 10.8], "optB88-vdW": [-0.33, 0.54, 9.0, 9.8, 10.4], "RPBE": [-0.32, 0.51, 9.3, 10.0, 10.5], "bonds_at_the_saddle": "C–H 1.50 Å", "log10_prefactor": 14.5}, {"step": "CH3NC(CH3)NCH2* → CH3NC(CH3)NCH* + H*", "times": "2", "rev-vdW-DF2": [-0.17, 0.47, 9.4, 10.0, 10.5], "r²SCAN+rVV10": [-0.23, 0.43, 9.7, 10.3, 10.8], "optB88-vdW": [-0.07, 0.56, 8.4, 9.2, 9.8], "RPBE": [-0.11, 0.51, 8.9, 9.7, 10.2], "bonds_at_the_saddle": "C–H 1.53 Å", "log10_prefactor": 14.1}, {"step": "CH3NC(CH3)NCH* → CH3NC(CH3)NC* + H*", "times": "2", "rev-vdW-DF2": [-0.12, 0.59, 8.0, 8.8, 9.5], "r²SCAN+rVV10": [-0.23, 0.51, 8.7, 9.5, 10.0], "optB88-vdW": [-0.08, 0.63, 7.4, 8.4, 9.1], "RPBE": [-0.24, 0.55, 8.4, 9.2, 9.7], "bonds_at_the_saddle": "C–H 1.45 Å", "log10_prefactor": 14.0}, {"step": "CH3NC(CH3)NC* → CH2NC(CH3)NC* + H*", "times": "2", "rev-vdW-DF2": [-0.36, 0.4, 10.1, 10.6, 10.9], "r²SCAN+rVV10": [-0.37, 0.43, 9.8, 10.3, 10.7], "optB88-vdW": [-0.26, 0.5, 9.0, 9.7, 10.2], "RPBE": [-0.19, 0.55, 8.5, 9.3, 9.8], "bonds_at_the_saddle": "C–H 1.55 Å", "log10_prefactor": 14.1}, {"step": "CH2NC(CH3)NC* → CHNC(CH3)NC* + H*", "times": "2", "rev-vdW-DF2": [-0.36, 0.27, 11.5, 11.8, 12.0], "r²SCAN+rVV10": [-0.37, 0.27, 11.5, 11.8, 12.0], "optB88-vdW": [-0.26, 0.36, 10.5, 10.9, 11.3], "RPBE": [-0.25, 0.36, 10.5, 11.0, 11.3], "bonds_at_the_saddle": "C–H 1.59 Å", "log10_prefactor": 14.1}, {"step": "CHNC(CH3)NC* → CNC(CH3)NC* + H*", "times": "2", "rev-vdW-DF2": [-0.25, 0.38, 10.2, 10.7, 11.0], "r²SCAN+rVV10": [-0.33, 0.17, 12.4, 12.5, 12.6], "optB88-vdW": [-0.22, 0.47, 9.2, 9.8, 10.3], "RPBE": [-0.37, 0.57, 8.1, 8.9, 9.6], "bonds_at_the_saddle": "C–H 1.50 Å", "log10_prefactor": 14.0}, {"step": "CNC(CH3)NC* → CNC(CH2)NC* + H*", "times": "2", "rev-vdW-DF2": [0.04, 0.83, 4.1, 5.4, 6.3], "r²SCAN+rVV10": [-0.16, 0.68, 5.8, 6.7, 7.5], "optB88-vdW": [0.24, 1.04, 2.0, 3.6, 4.8], "RPBE": [0.69, 1.44, -2.3, 0.1, 1.8], "bonds_at_the_saddle": "C–H 1.53 Å", "log10_prefactor": 12.7}, {"step": "CNC(CH2)NC* → CH2CNC* + CN*", "times": "2", "rev-vdW-DF2": [0.17, 1.08, 2.7, 4.6, 6.0], "r²SCAN+rVV10": [0.11, 1.14, 2.1, 4.1, 5.6], "optB88-vdW": [0.14, 1.07, 2.8, 4.7, 6.1], "RPBE": [0.07, 1.06, 2.9, 4.8, 6.2], "bonds_at_the_saddle": "N–C 2.01 Å", "log10_prefactor": 14.1}, {"step": "CH2CNC* → CH2C* + CN*", "times": "2", "rev-vdW-DF2": [-0.73, 0.45, 9.0, 9.8, 10.4], "r²SCAN+rVV10": [-0.88, 0.46, 8.9, 9.7, 10.3], "optB88-vdW": [-0.78, 0.44, 9.1, 9.9, 10.4], "RPBE": [-0.82, 0.43, 9.2, 10.0, 10.5], "bonds_at_the_saddle": "N–C 1.83 Å", "log10_prefactor": 13.8}, {"step": "Ru(CO)* → Ru* + CO*", "rev-vdW-DF2": [-0.19, 0.27, 10.0, 10.5, 10.9], "r²SCAN+rVV10": [-0.21, 0.27, 9.9, 10.5, 10.8], "optB88-vdW": [-0.22, 0.26, 10.1, 10.5, 10.9], "RPBE": [-0.22, 0.31, 9.6, 10.2, 10.6], "bonds_at_the_saddle": "Ru–C 2.84 Å", "log10_prefactor": 12.9}, {"step": "CH2C* → CHC* + H*", "times": "2", "rev-vdW-DF2": [-0.1, 0.81, 6.2, 7.5, 8.4], "r²SCAN+rVV10": [-0.18, 0.77, 6.6, 7.8, 8.7], "optB88-vdW": [0.03, 0.94, 4.8, 6.3, 7.4], "RPBE": [0.05, 0.93, 4.9, 6.4, 7.4], "bonds_at_the_saddle": "C–H 1.48 Å", "log10_prefactor": 14.6}, {"step": "CHC* → C2* + H*", "times": "2", "rev-vdW-DF2": [0.48, 1.31, 0.7, 2.9, 4.5], "r²SCAN+rVV10": [0.42, 1.31, 0.7, 2.9, 4.5], "optB88-vdW": [0.52, 1.35, 0.3, 2.6, 4.2], "RPBE": [0.55, 1.37, 0.0, 2.4, 4.0], "bonds_at_the_saddle": "C–H 1.60 Å", "log10_prefactor": 14.4}, {"step": "CN* + H* → HCN*", "times": "4", "rev-vdW-DF2": [0.1, 0.85, 4.3, 5.9, 7.0], "r²SCAN+rVV10": [0.2, 0.9, 3.7, 5.4, 6.6], "optB88-vdW": [0.11, 0.86, 4.2, 5.8, 6.9], "RPBE": [0.16, 0.84, 4.4, 6.0, 7.1], "bonds_at_the_saddle": "C–H 1.47 Å", "log10_prefactor": 13.4}, {"step": "HCN* → HCN(g)", "times": "4", "rev-vdW-DF2": [2.05, 2.05, -4.6, -0.9, 1.7], "r²SCAN+rVV10": [2.3, 2.3, -7.3, -3.1, -0.2], "optB88-vdW": [1.86, 1.86, -2.7, 0.7, 3.1], "RPBE": [1.21, 1.21, 4.3, 6.4, 8.0], "log10_prefactor": 17.1}, {"step": "CO* → CO(g)", "times": "2", "rev-vdW-DF2": [2.03, 2.03, -5.3, -1.7, 0.8], "r²SCAN+rVV10": [2.22, 2.22, -7.3, -3.4, -0.6], "optB88-vdW": [1.99, 1.99, -4.8, -1.3, 1.1], "RPBE": [1.65, 1.65, -1.2, 1.7, 3.7], "log10_prefactor": 16.2}, {"step": "2 H* → H2*, with no saddle by assumption", "times": "7", "note": "Many starts of H2* fell apart as they relaxed on the learned potential PET-MAD, so the simulation lets it split and rejoin with no saddle, beside any path that has one. DFT didn't test that.", "reaction_energy_eV": {"rev-vdW-DF2": 0.71, "r²SCAN+rVV10": 0.77, "optB88-vdW": 0.67, "RPBE": 0.66}}, {"step": "H2* → H2(g)", "times": "7", "rev-vdW-DF2": [0.52, 0.52, 9.1, 9.9, 10.5], "r²SCAN+rVV10": [0.69, 0.69, 7.3, 8.5, 9.3], "optB88-vdW": [0.44, 0.44, 9.9, 10.6, 11.1], "RPBE": [0.28, 0.28, 11.6, 12.0, 12.3], "log10_prefactor": 14.5}, {"step": "Ru* → Ru(s)", "reaction_energy_eV": {"rev-vdW-DF2": -1.34, "r²SCAN+rVV10": -1.37, "optB88-vdW": -1.26, "RPBE": -1.24}}]}, {"dose": "O3", "sum": "8 O3(g) + 2 C2* → 4 CO2(g) + 8 O2(g)", "steps": [{"step": "O3(g) → O2* + O*", "times": "8", "note": "No minimum was found for O3*, whose pieces stand for it.", "rev-vdW-DF2": [-5.37, 0.0, 5.1, 5.0, 5.0], "r²SCAN+rVV10": [-5.83, 0.0, 5.1, 5.0, 5.0], "optB88-vdW": [-5.46, 0.0, 5.1, 5.0, 5.0], "RPBE": [-4.38, 0.0, 5.1, 5.0, 5.0]}, {"step": "C2* + O* → CCO*", "times": "2", "rev-vdW-DF2": [0.15, 2.1, -9.1, -5.2, -2.5], "r²SCAN+rVV10": [0.38, 2.34, -11.6, -7.3, -4.2], "optB88-vdW": [0.06, 2.11, -9.2, -5.3, -2.5], "RPBE": [-0.3, 2.02, -8.3, -4.5, -1.9], "bonds_at_the_saddle": "C–O 1.78 Å", "log10_prefactor": 13.3}, {"step": "CCO* → CO* + C*", "times": "2", "rev-vdW-DF2": [-0.63, 0.38, 9.0, 9.6, 10.0], "r²SCAN+rVV10": [-0.81, 0.31, 9.7, 10.2, 10.6], "optB88-vdW": [-0.62, 0.43, 8.4, 9.2, 9.7], "RPBE": [-0.59, 0.44, 8.4, 9.1, 9.6], "bonds_at_the_saddle": "C–C 1.76 Å", "log10_prefactor": 13.0}, {"step": "O2* → O2(g)", "times": "8", "rev-vdW-DF2": [1.0, 1.0, 5.8, 7.5, 8.7], "r²SCAN+rVV10": [0.82, 0.82, 7.7, 9.1, 10.1], "optB88-vdW": [1.02, 1.02, 5.5, 7.3, 8.5], "RPBE": [0.36, 0.36, 12.6, 13.1, 13.1], "log10_prefactor": 16.3}, {"step": "C* + O* → CO*", "times": "2", "rev-vdW-DF2": [0.25, 2.28, -10.4, -6.1, -3.2], "r²SCAN+rVV10": [0.44, 2.51, -12.7, -8.1, -4.8], "optB88-vdW": [0.18, 2.3, -10.6, -6.3, -3.3], "RPBE": [-0.21, 2.21, -9.6, -5.5, -2.6], "bonds_at_the_saddle": "C–O 1.77 Å", "log10_prefactor": 13.9}, {"step": "CO* + O* → CO2*", "times": "4", "rev-vdW-DF2": [1.39, 1.67, -4.9, -1.8, 0.4], "r²SCAN+rVV10": [1.45, 1.85, -6.7, -3.3, -0.9], "optB88-vdW": [1.46, 1.68, -5.0, -1.9, 0.3], "RPBE": [1.5, 1.68, -4.9, -1.8, 0.3], "bonds_at_the_saddle": "O–C 1.69 Å", "log10_prefactor": 12.9}, {"step": "CO2* → CO2(g)", "times": "4", "rev-vdW-DF2": [0.5, 0.5, 10.9, 11.8, 12.4], "r²SCAN+rVV10": [0.74, 0.74, 8.3, 9.7, 10.6], "optB88-vdW": [0.45, 0.45, 11.4, 12.2, 12.8], "RPBE": [-0.37, 0.0, 13.0, 13.1, 13.1], "log10_prefactor": 16.2}]}]}, "competing_reactions": {"fastest_steps_of_each_reactant_and_ligand": {"Ru(Me-amd)2(CO)2*": [{"step": "Ru(Me-amd)2(CO)2* → Ru(Me-amd)(CO)2* + Me-amd*", "values": "as above"}, {"step": "Ru(Me-amd)2(CO)2* → Ru(Me-amd)2(CO)* + CO*", "rev-vdW-DF2": [-0.34, 0.25, 10.2, 10.6, 10.9], "r²SCAN+rVV10": [-0.25, 0.33, 9.3, 9.9, 10.3], "optB88-vdW": [-0.28, 0.25, 10.2, 10.6, 10.9], "RPBE": [-0.29, 0.36, 9.1, 9.7, 10.1], "bonds_at_the_saddle": "Ru–C 2.19 Å", "log10_prefactor": 12.8}, {"step": "Ru(Me-amd)2(CO)2* → Ru(CH3NC(CH3)NCH2)(Me-amd)(CO)2* + H*", "rev-vdW-DF2": [-0.48, 0.41, 9.9, 10.5, 10.9], "r²SCAN+rVV10": [-0.49, 0.45, 9.4, 10.1, 10.6], "optB88-vdW": [-0.4, 0.49, 9.0, 9.7, 10.3], "RPBE": [-0.42, 0.46, 9.3, 10.0, 10.5], "bonds_at_the_saddle": "C–H 1.45 Å", "log10_prefactor": 14.1}, {"step": "Ru(Me-amd)2(CO)2* → Ru(Me-amd)2(CO)2(g)", "rev-vdW-DF2": [4.72, 4.72, -25.3, -16.6, -10.4], "r²SCAN+rVV10": [5.53, 5.53, -33.9, -23.7, -16.5], "optB88-vdW": [4.61, 4.61, -24.2, -15.6, -9.6], "RPBE": [0.78, 0.78, 13.0, 13.1, 13.1], "log10_prefactor": 24.9}], "H2*": [{"step": "H2* → 2 H*", "rev-vdW-DF2": [-0.71, 0.04, 13.0, 13.1, 13.1], "r²SCAN+rVV10": [-0.77, 0.02, 13.0, 13.1, 13.1], "optB88-vdW": [-0.67, 0.05, 13.0, 13.1, 13.1], "RPBE": [-0.66, 0.04, 13.0, 13.1, 13.1], "bonds_at_the_saddle": "H–H 1.18 Å", "log10_prefactor": 13.4}, {"step": "H2* → H2(g)", "values": "as above"}], "Me-amd*": [{"step": "Me-amd* → CH3NC(CH3)NCH2* + H*", "values": "as above"}, {"step": "Me-amd* + O* → CH3NC(CH3)NCH2* + OH*", "rev-vdW-DF2": [0.31, 1.34, 0.3, 2.5, 4.1], "r²SCAN+rVV10": [0.38, 1.42, -0.6, 1.8, 3.5], "optB88-vdW": [0.36, 1.42, -0.6, 1.8, 3.5], "RPBE": [0.35, 1.41, -0.5, 1.9, 3.6], "bonds_at_the_saddle": "C–H 1.45 Å, H–O 1.26 Å", "log10_prefactor": 14.3}], "CO*": [{"step": "CO* → CO(g)", "values": "as above"}, {"step": "CO* → C* + O*", "rev-vdW-DF2": [-0.25, 2.03, -8.7, -5.1, -2.5], "r²SCAN+rVV10": [-0.44, 2.07, -9.1, -5.4, -2.8], "optB88-vdW": [-0.18, 2.13, -9.8, -5.9, -3.2], "RPBE": [0.21, 2.42, -12.9, -8.5, -5.4], "bonds_at_the_saddle": "C–O 1.77 Å", "log10_prefactor": 12.8}]}, "the_precursor_alone": {"about": "One dose and purge of the precursor on the clean face at 400 °C, in rev-vdW-DF2's simulation.", "gases_given_off_less_taken_up_per_nm2": {"H2(g)": 21, "HCN(g)": 12, "CO(g)": 6.1, "Ru(Me-amd)2(CO)2(g)": -3.0, "C2H2(g)": 0.016}, "left_on_each_nm2": {"C2*": 5.8, "C*": 0.15, "CHC*": 0.15, "CH*": 0.098}, "one_of_its_routes": "Ru(Me-amd)2(CO)2(g) → Ru(s) + 4 HCN(g) + 2 CO(g) + 7 H2(g) + 2 C2*", "steps": [{"step": "Ru(Me-amd)2(CO)2(g) → Ru(Me-amd)2(CO)2*", "values": "as above"}, {"step": "Ru(Me-amd)2(CO)2* → Ru(Me-amd)(CO)2* + Me-amd*", "values": "as above"}, {"step": "Ru(Me-amd)(CO)2* → Ru(Me-amd)(CO)* + CO*", "values": "as above"}, {"step": "Ru(Me-amd)(CO)* → Ru(CO)* + Me-amd*", "values": "as above"}, {"step": "Me-amd* → CH3NC(CH3)NCH2* + H*", "times": "2", "values": "as above"}, {"step": "CH3NC(CH3)NCH2* → CH3NC(CH3)NCH* + H*", "times": "2", "values": "as above"}, {"step": "CH3NC(CH3)NCH* → CH3NC(CH3)NC* + H*", "times": "2", "values": "as above"}, {"step": "CH3NC(CH3)NC* → CH2NC(CH3)NC* + H*", "times": "2", "values": "as above"}, {"step": "CH2NC(CH3)NC* → CHNC(CH3)NC* + H*", "times": "2", "values": "as above"}, {"step": "CHNC(CH3)NC* → CNC(CH3)NC* + H*", "times": "2", "values": "as above"}, {"step": "CNC(CH3)NC* → CNC(CH2)NC* + H*", "times": "2", "values": "as above"}, {"step": "CNC(CH2)NC* → CH2CNC* + CN*", "times": "2", "values": "as above"}, {"step": "CH2CNC* → CH2C* + CN*", "times": "2", "values": "as above"}, {"step": "Ru(CO)* → Ru* + CO*", "values": "as above"}, {"step": "CH2C* → CHC* + H*", "times": "2", "values": "as above"}, {"step": "CHC* → C2* + H*", "times": "2", "values": "as above"}, {"step": "CN* + H* → HCN*", "times": "4", "values": "as above"}, {"step": "HCN* → HCN(g)", "times": "4", "values": "as above"}, {"step": "CO* → CO(g)", "times": "2", "values": "as above"}, {"step": "2 H* → H2*, with no saddle by assumption", "times": "7", "values": "as above"}, {"step": "H2* → H2(g)", "times": "7", "values": "as above"}, {"step": "Ru* → Ru(s)", "values": "as above"}]}, "by_thermodynamics": {"about": "Each reactant's most favourable overall reaction by itself or with the film, whatever its rate, among the calculated solids and this network's gases, by rev-vdW-DF2's free energy at 300 °C.", "Ru(Me-amd)2(CO)2": {"reaction": "Ru(Me-amd)2(CO)2(g) → Ru(s) + 9/2 C(s) + CO2(g) + 2 N2(g) + 9/2 CH4(g)", "electronic energy, and free energy at 200, 300 and 400 °C with each gas at 1 bar, in eV": {"rev-vdW-DF2": [-3.36, -7.7, -8.5, -9.28], "r²SCAN+rVV10": [-3.4, -7.74, -8.54, -9.33], "optB88-vdW": [-3.38, -7.72, -8.52, -9.3], "RPBE": [-4.24, -8.58, -9.38, -10.17]}, "agreement": "The functionals agree on the sign at 300 °C, where they differ by up to 0.88 eV, or 10% of its mean size."}, "O3": {"reaction": "3/2 Ru(s) + O3(g) → 3/2 RuO2(s)", "electronic energy, and free energy at 200, 300 and 400 °C with each gas at 1 bar, in eV": {"rev-vdW-DF2": [-6.59, -5.51, -5.3, -5.09], "r²SCAN+rVV10": [-7.4, -6.32, -6.11, -5.9], "optB88-vdW": [-7.05, -5.96, -5.75, -5.54], "RPBE": [-5.23, -4.15, -3.94, -3.73]}, "agreement": "The functionals agree on the sign at 300 °C, where they differ by up to 2.17 eV, or 41% of its mean size."}, "H2": "none"}, "decomposition_in_the_gas": {"method": "Single points in Gaussian bases in our DFT code, on PBE0-D3(BJ) structures, for the single steps that a search with the learned potential OrbMol-v2 found likeliest. Saddles have transition-state theory's rates, and bonds that break without one a ceiling, from rejoining at every collision. The rates are for 10 Pa of the vapour in 100 Pa of N2, and are forward ones alone, so less is lost where the products rejoin. Surfaces, chains and routes of several steps aren't counted, and can be far faster. Against 5 measured rates of silanes' and aluminium alkyls' eliminations at high pressure, the rates were off by a mean factor of 18.1 in ωB97M-V, 19.8 in PBE0-D3(BJ) and 86.0 in r²SCAN-D4. As free-energy barriers, in ωB97M-V, 8 differences between them of over 0.2 eV (0.68 on average) were 29% off, and 100% had the right sign. So ωB97M-V missed our pass mark (tenfold, with differences under 50% off and 85% right in sign). No transition metal's rate was checked, nor the slowing at low pressure. These rates aren't in the simulation.", "Ru(Me-amd)2(CO)2": {"fastest_at_400_°C": "Ru(Me-amd)2(CO)2 → Ru(Me-amd)2(CO) + CO", "log10 of a ceiling on the calculated channels' forward rate per second at 200, 300 and 400 °C": {"ωB97M-V": [0.5, 3.6, 5.7], "PBE0-D3(BJ)": [-1.7, 1.6, 4.0], "r²SCAN-D4": [-1.7, 2.1, 3.8], "ωB97M(2)": [-1.5, 2.0, 4.4], "CCSD(T)": [-0.5, 2.7, 5.0]}}, "O3": {"fastest_at_400_°C": "O3 → O2 + O", "log10 of a ceiling on the calculated channels' forward rate per second at 200, 300 and 400 °C": {"ωB97M-V": [0.5, 1.8, 2.7], "PBE0-D3(BJ)": [0.5, 1.8, 2.7], "r²SCAN-D4": [-1.4, 0.2, 1.4], "ωB97M(2)": [0.3, 1.6, 2.5], "CCSD(T)": [-1.6, 0.1, 1.3]}}, "H2": {"fastest_at_400_°C": "H2 → 2 H", "log10 of a ceiling on the calculated channels' forward rate per second at 200, 300 and 400 °C": {"ωB97M-V": [-39.8, -31.6, -25.8], "PBE0-D3(BJ)": [-38.0, -30.1, -24.5], "r²SCAN-D4": [-39.4, -31.3, -25.6], "ωB97M(2)": [-39.8, -31.6, -25.8], "CCSD(T)": [-40.2, -31.9, -26.1]}}}}, "simulated_growth": {"about": "Simulated every 25 °C. Growth is the metal's atoms a nm² in the last cycle, and counts from 0.15. It's unlimited, as in chemical vapour deposition, if it's over 30 or if a dose of the precursor by itself still deposits over a quarter as much after 200 to 1,900 s of it, on the shared steps, which lack any traps or routes that this cycle's add. That deposit may then still be changing, by tenfold or more. What one reactant deposits otherwise is named at about that share, and etching is a net loss of the metal. Such rates assume an endless supply of gas. Self-limited growth needn't be saturated, since the cycle may clear the residues that stop a reactant by itself. A window is where growth is self-limited, the metal's share of the deposit is within 9 at.% of the film's, the precursor doesn't go on depositing with its residues, and no foreign solid is named. One is named only if it's favoured at the end of every dose (in unlimited growth, of the precursor's), among the elements and the incomplete set of compounds, nearly all binary, that were calculated. The face also has to hold over one atom a nm² of each of its foreign elements, even if only in whole ligands, so a solid may be favoured within a window too. Of several, the one that gains most for each of its atoms is named, though another may be more stable. Where the cycles swing, and no solid passes that test in all of them, one that passes it in over half of them is named. Wherever growth passed those tests as self-limited, up to five cycles were also run with the precursor's dose 100 times as long, and likewise with that of any co-reactant with Al or Zn. The precursor's part of a deposit is its metal, and that co-reactant's is all the rest. Unless that part was then under 4.5 atoms a nm², or under 7.5 times the usual growth, whole runs followed with the dose 10 and 100 times as long, and one that swings gives its mean. A rise from one length to the next is steep if each usual dose's length adds over 0.15 atoms a nm², and over a quarter of the usual growth. Growth doesn't count as self-limited where that part passes 45 atoms a nm² (80 for the precursor on a metal, with a co-reactant of Si or B, or with one of Al or Zn where the precursor alone deposits under 0.15) with or after a steep rise, even if it then levels off. Where the hundredfold dose gave under 45, but over 13.5 and over 22.5 times the usual growth, a dose 1,000 times as long was run too, which counts only if its own rise is steep. All those runs start from the clean face, which a longer dose can poison sooner, so a rise can be missed. The amounts are given up to 400 °C, and not for the further runs. All four functionals put every checked deposition from a halide, a carbonyl or RuO4 too far uphill, by about half of its enthalpy's mean size, so a lack of growth, or etching, may be false even where they agree.", "doubt": "As the precursor lands, a ligand already lets go of much of its hold on the metal, so its binding includes that, and its first barriers aren't those of the whole molecule. Whether a search finds such a form is partly chance, and can make similar precursors' binding differ by over 2 eV. The precursor's carbon has no sink in the model's main runs, so any that stays shuts the face, and limits the growth by assumption. A lack of deposition by the precursor alone, or a window's upper end, is therefore no sign that it's stable. In the other limit, if its carbon can also become graphite with no barrier, which may be too easy, the precursor alone first goes on depositing at 175 °C in rev-vdW-DF2. Only bare C atoms and chains become graphite, so any other fragments can jam the face, and delay that by over 100 K. At 225 °C in r²SCAN+rVV10 the cycles don't settle, but swing, and their mean is given. Such swings need the model's uniform layer, and may not be real. Up to 400 °C the film is etched as RuO4 in only some functionals (350 to 400 °C in RPBE), so that may be their error.", "rev-vdW-DF2": {"outcomes": {"50 to 125 °C": "no growth of Ru, with solid RuO2 favoured", "150 °C": "no growth of Ru, with solid C favoured", "175 to 650 °C": "self-limited growth"}, "°C": [100, 150, 200, 250, 300, 350, 400], "Ru in a cycle": [0, 0.047, 0.57, 3.2, 3.2, 3.1, 3.4], "Ru from the precursor alone, with no sink for its carbon": [0, 0.017, 0, 0, 0, 0, 0], "Ru from the precursor alone, if its residues can form solids, and its carbon graphite, with no barrier": [0, 0.079, 0.54, 6.2, 36, 13, 52], "C left in broken ligands by its first dose": [12, 14, 12, 13, 13, 12, 12], "at_150_°C_where_the_cycles_give_no_growth": {"left_on_each_nm2": {"O*": 13, "N*": 4.6, "CNC(CH2)NC*": 0.96, "H*": 0.75}, "most_limiting_step": "CNC(CH2)NC* → CH2CNC* + CN*, in the dose and purge of O3. Its barrier on the bare face is 1.08 eV. Made ten times faster both ways, it raises the growth a few cycles later from 0.047 to 0.36, the most of 48 tried that pile up no residue. Over the last 20 of 200 more cycles the mean growth is 0.088 with that haste, and 0.053 without."}}, "r²SCAN+rVV10": {"outcomes": {"50 to 125 °C": "no growth of Ru, with solid RuO2 favoured", "150 °C": "no growth of Ru", "175 °C": "no growth of Ru, with solid C favoured", "200 °C": "no growth of Ru", "225 to 650 °C": "self-limited growth"}, "°C": [100, 150, 200, 250, 300, 350, 400], "Ru in a cycle": [0, 0.024, 0.018, 0.82, 3.2, 3.2, 3.2], "Ru from the precursor alone, with no sink for its carbon": [0, 0, 0.011, 0, 0, 0, 0], "Ru from the precursor alone, if its residues can form solids, and its carbon graphite, with no barrier": [0, 0, 0.25, 0.6, 3.6, 13, 56], "still_changing_in_the_last_cycle": "150 °C", "where_the_layer_swings_from_cycle_to_cycle_so_that_the_last_ones'_mean_is_given": "225 °C", "C left in broken ligands by its first dose": [12, 12, 15, 12, 13, 13, 12], "at_200_°C_where_the_cycles_give_no_growth": {"left_on_each_nm2": {"O*": 8.9, "N*": 6.3, "H*": 1.8, "NH*": 1.7}, "most_limiting_step": "NH2* + OH* → NH3* + O*, in the dose and purge of H2. Its barrier on the bare face is 0.65 eV. Made ten times faster both ways, it raises the growth a few cycles later from 0.018 to 0.11, the most of 46 tried that pile up no residue. Over the last 20 of 200 more cycles the mean growth is 0.14 with that haste, and 0.018 without."}}, "optB88-vdW": {"outcomes": {"50 to 125 °C": "no growth of Ru, with solid RuO2 favoured", "150 °C": "self-limited growth, with solid C favoured", "175 to 650 °C": "self-limited growth"}, "°C": [100, 150, 200, 250, 300, 350, 400], "Ru in a cycle": [0, 0.2, 0.62, 3.1, 3.1, 3.1, 3.4], "Ru from the precursor alone, with no sink for its carbon": [0, 0.0065, 0, 0, 0, 0, 0], "Ru from the precursor alone, if its residues can form solids, and its carbon graphite, with no barrier": [0, 0.017, 0.71, 3.5, 60, 620, 3600], "still_changing_in_the_last_cycle": "150 °C", "C left in broken ligands by its first dose": [12, 15, 9.5, 13, 12, 12, 12], "at_125_°C_where_the_cycles_give_no_growth": {"left_on_each_nm2": {"O*": 15, "CNC(CH3)NC*": 3.1, "CNC(CH2)NC*": 0.23, "RuO(Me-amd)*": 0.21}, "most_limiting_step": "H* + O* → OH*, in the dose and purge of H2. Its barrier on the bare face is 1.64 eV. Made ten times faster both ways, it raises the growth a few cycles later from 0.00073 to 0.0013, the most of 2 tried that pile up no residue. Over the last 20 of 200 more cycles the mean growth is 0.0012 with that haste, and 0.00072 without."}}, "RPBE": {"outcomes": {"50 to 150 °C": "no growth of Ru, with solid RuO2 favoured", "175 to 325 °C": "no growth of Ru", "350 to 650 °C": "etching"}, "°C": [100, 150, 200, 250, 300, 350, 400], "Ru in a cycle": [0, 0, 0, 0, 0, -0.17, -1.1], "Ru from the precursor alone, with no sink for its carbon": [0, 0, 0, 0, 0, 0, 0], "Ru from the precursor alone, if its residues can form solids, and its carbon graphite, with no barrier": [0, 0, 0, 0, 0, 0, 0], "C left in broken ligands by its first dose": [3.2, 3.2, 2.6, 2.3, 1.2, 0.72, 0.45], "at_325_°C_where_the_cycles_give_no_growth": {"left_on_each_nm2": {"O*": 3.6, "N*": 1.5}}}, "rev-vdW-DF2, if every adsorbate crowds every other": {"50 to 225 °C": "no growth of Ru, with solid RuO2 favoured", "250 to 275 °C": "no growth of Ru, with solid C favoured", "300 to 375 °C": "self-limited growth", "400 to 425 °C": "self-limited growth, with solid C favoured", "450 to 650 °C": "self-limited growth"}}, "one_simulated_cycle": {"about": "Cycle 3 of rev-vdW-DF2's simulation at 300 °C, on each nm². Only the largest amounts are given.", "doses": [{"dose": "Ru(Me-amd)2(CO)2", "gases_given_off_less_taken_up": {"H2(g)": 20, "HCN(g)": 13, "CO(g)": 6.5, "Ru(Me-amd)2(CO)2(g)": -3.2}, "left_after_its_purge": {"O*": 3.5, "CHC*": 2.7, "CH*": 2.6, "C2*": 2.2}}, {"dose": "O3", "gases_given_off_less_taken_up": {"O2(g)": 24000000, "O3(g)": -16000000, "CO2(g)": 13, "H2(g)": 2.6, "H2O(g)": 0.071}, "left_after_its_purge": {"O*": 16}}, {"dose": "H2", "gases_given_off_less_taken_up": {"H2(g)": -12, "H2O(g)": 12}, "left_after_its_purge": {"O*": 3.7}}]}, "simulated_window_up_to_400_°C": {"rev-vdW-DF2": "175 to 400 °C", "r²SCAN+rVV10": "225 to 400 °C", "optB88-vdW": "175 to 400 °C", "RPBE": "none", "agreement": "The functionals disagree on whether there is one.", "rev-vdW-DF2, if every adsorbate crowds every other": "300 to 375 °C", "what the precursor's own deposition leaves of each window if its carbon can also become graphite with no barrier": {"rev-vdW-DF2": "none", "r²SCAN+rVV10": "none", "optB88-vdW": "none"}, "caveat": "Within rev-vdW-DF2's window, a long dose of the precursor by itself favours solid C. It might go on decomposing on that solid, which the model can't show, so a real window may end far lower.", "solids_within_a_cycle": "At 300 °C rev-vdW-DF2 favours solid C after Ru(Me-amd)2(CO)2, by 1.02 eV an atom; and RuO2 after O3, by 0.80 eV an atom. The model keeps such atoms on top, for another dose to remove, so a real film may be less pure, or that solid.", "self-limited growth, without the window's other conditions": {"rev-vdW-DF2": "175 to 400 °C", "r²SCAN+rVV10": "225 to 400 °C", "optB88-vdW": "150 to 400 °C", "RPBE": "none"}}}